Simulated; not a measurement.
{"formula": "InTa(PO4)2", "space_group": "C2/m", "property": "infrared spectrum", "method": {"name": "r²SCAN, from the harmonic vibrations at Γ and the Born charges", "program": "dft", "known_error": "In our tests of r²SCAN on 200 measured infrared and Raman lines of 41 crystals, half of the frequencies were within 1.6% and nine in ten within 7%, soft ones worst, but no intensity was compared with a measurement."}, "notes": ["By symmetry, the optical modes are 9Ag + 6Bg, seen in Raman spectra alone; and 7Au + 11Bu, seen in infrared spectra alone.", "Only a few kinds of bond are examined in naming a mode's motion, so it may also stretch others.", "The lines are at their harmonic, transverse frequencies, and a negative one is imaginary. Stability away from Γ wasn't calculated. Intensities are areas, averaged over directions and for a mole of the formula as it's written. A relative one has the largest as 100, and is null where symmetry forbids the line. Brackets give the direction of the field that is absorbed. Only the main shares of the kinetic energy are given.", "The values leave out spin–orbit coupling.", "The remaining notes are on the crystal's structure and ground state.", "The gap in r²SCAN is typically 20 to 30% too narrow, by our tests."], "caution": "Some of these results are doubtful; see the notes after them.", "structure": {"cell": {"a": 8.621, "b": 5.242, "c": 8.384, "beta": 91.5}, "sites": [["In", "2a", 0, 0, 0], ["Ta", "2c", 0, 0, 0.5], ["P", "4i", 0.3518, 0, 0.7034], ["O", "4i", 0.2127, 0, 0.581], ["O", "4i", 0.3064, 0, 0.8722], ["O", "8j", 0.0491, 0.2633, 0.3411]], "relaxed_in": "r²SCAN", "starting_structure": "a calculated one from the Alexandria database"}, "values": {"infrared_active_lines": 18, "strongest_line_cm-1": null, "as_calculated_for_the_unstable_structure": {"strongest_line_cm-1": 897, "its_intensity_km_per_mol": 4093, "total_intensity_km_per_mol": 14681, "highest_polar_longitudinal_frequency_cm-1": 1275, "lines": [{"frequency_cm-1": -50, "symmetry": "Bu (⊥ b)", "relative_intensity": 2, "raman_active": false, "kinetic_energy": "In 75%"}, {"frequency_cm-1": -17, "symmetry": "Au (∥ b)", "relative_intensity": 0, "raman_active": false, "kinetic_energy": "In 76%"}, {"frequency_cm-1": 23, "symmetry": "Bg", "relative_intensity": null, "raman_active": true, "kinetic_energy": "O 100%", "motion": "turns PO₄ groups"}, {"frequency_cm-1": 62, "symmetry": "Bu (⊥ b)", "relative_intensity": 2, "raman_active": false, "kinetic_energy": "In 75%"}, {"frequency_cm-1": 125, "symmetry": "Bg", "relative_intensity": null, "raman_active": true, "kinetic_energy": "O 87%", "motion": "turns PO₄ groups"}, {"frequency_cm-1": 128, "symmetry": "Ag", "relative_intensity": null, "raman_active": true, "kinetic_energy": "O 88%", "motion": "turns PO₄ groups"}, {"frequency_cm-1": 136, "symmetry": "Bu (⊥ b)", "relative_intensity": 1, "raman_active": false, "kinetic_energy": "O 87%", "motion": "turns PO₄ groups"}, {"frequency_cm-1": 144, "symmetry": "Au (∥ b)", "relative_intensity": 2, "raman_active": false, "kinetic_energy": "O 93%", "motion": "turns PO₄ groups"}, {"frequency_cm-1": 221, "symmetry": "Ag", "relative_intensity": null, "raman_active": true, "kinetic_energy": "O 77%, P 23%", "motion": "shifts PO₄ groups"}, {"frequency_cm-1": 222, "symmetry": "Au (∥ b)", "relative_intensity": 0, "raman_active": false, "kinetic_energy": "O 98%", "motion": "turns PO₄ groups"}, {"frequency_cm-1": 228, "symmetry": "Bg", "relative_intensity": null, "raman_active": true, "kinetic_energy": "O 92%"}, {"frequency_cm-1": 228, "symmetry": "Bu (⊥ b)", "relative_intensity": 25, "raman_active": false, "kinetic_energy": "Ta 47%, O 44%"}, {"frequency_cm-1": 242, "symmetry": "Au (∥ b)", "relative_intensity": 23, "raman_active": false, "kinetic_energy": "O 59%, Ta 39%"}, {"frequency_cm-1": 336, "symmetry": "Ag", "relative_intensity": null, "raman_active": true, "kinetic_energy": "O 72%, P 28%", "motion": "shifts PO₄ groups"}, {"frequency_cm-1": 336, "symmetry": "Bu (⊥ b)", "relative_intensity": 13, "raman_active": false, "kinetic_energy": "O 48%, Ta 44%"}, {"frequency_cm-1": 378, "symmetry": "Bu (⊥ b)", "relative_intensity": 0, "raman_active": false, "kinetic_energy": "O 98%", "motion": "bends PO₄ groups"}, {"frequency_cm-1": 390, "symmetry": "Au (∥ b)", "relative_intensity": 7, "raman_active": false, "kinetic_energy": "O 97%", "motion": "bends PO₄ groups"}, {"frequency_cm-1": 418, "symmetry": "Ag", "relative_intensity": null, "raman_active": true, "kinetic_energy": "O 98%", "motion": "bends PO₄ groups"}, {"frequency_cm-1": 449, "symmetry": "Bg", "relative_intensity": null, "raman_active": true, "kinetic_energy": "O 100%", "motion": "bends PO₄ groups"}, {"frequency_cm-1": 504, "symmetry": "Bu (⊥ b)", "relative_intensity": 10, "raman_active": false, "kinetic_energy": "O 68%, P 31%", "motion": "bends PO₄ groups"}, {"frequency_cm-1": 535, "symmetry": "Ag", "relative_intensity": null, "raman_active": true, "kinetic_energy": "O 72%, P 28%", "motion": "bends PO₄ groups"}, {"frequency_cm-1": 585, "symmetry": "Bg", "relative_intensity": null, "raman_active": true, "kinetic_energy": "P 50%, O 50%", "motion": "bends PO₄ groups"}, {"frequency_cm-1": 592, "symmetry": "Au (∥ b)", "relative_intensity": 1, "raman_active": false, "kinetic_energy": "O 53%, P 42%", "motion": "bends PO₄ groups"}, {"frequency_cm-1": 622, "symmetry": "Bu (⊥ b)", "relative_intensity": 7, "raman_active": false, "kinetic_energy": "O 52%, P 44%", "motion": "bends PO₄ groups"}, {"frequency_cm-1": 629, "symmetry": "Ag", "relative_intensity": null, "raman_active": true, "kinetic_energy": "O 60%, P 40%", "motion": "bends PO₄ groups"}, {"frequency_cm-1": 896, "symmetry": "Bu (⊥ b)", "relative_intensity": 96, "raman_active": false, "kinetic_energy": "O 71%, P 29%", "motion": "stretches P–O antisymmetrically"}, {"frequency_cm-1": 897, "symmetry": "Au (∥ b)", "relative_intensity": 100, "raman_active": false, "kinetic_energy": "O 65%, P 34%", "motion": "stretches P–O antisymmetrically"}, {"frequency_cm-1": 928, "symmetry": "Bg", "relative_intensity": null, "raman_active": true, "kinetic_energy": "O 72%, P 28%", "motion": "stretches P–O antisymmetrically"}, {"frequency_cm-1": 937, "symmetry": "Ag", "relative_intensity": null, "raman_active": true, "kinetic_energy": "O 75%, P 25%", "motion": "stretches P–O antisymmetrically"}, {"frequency_cm-1": 1034, "symmetry": "Bu (⊥ b)", "relative_intensity": 24, "raman_active": false, "kinetic_energy": "O 97%", "motion": "stretches P–O symmetrically"}, {"frequency_cm-1": 1092, "symmetry": "Ag", "relative_intensity": null, "raman_active": true, "kinetic_energy": "O 100%", "motion": "stretches P–O symmetrically"}, {"frequency_cm-1": 1201, "symmetry": "Bu (⊥ b)", "relative_intensity": 44, "raman_active": false, "kinetic_energy": "O 59%, P 41%", "motion": "stretches P–O antisymmetrically"}, {"frequency_cm-1": 1277, "symmetry": "Ag", "relative_intensity": null, "raman_active": true, "kinetic_energy": "O 58%, P 42%", "motion": "stretches P–O antisymmetrically"}]}}, "ground_state": {"method": "r²SCAN", "program": "dft", "energy_above_hull_meV_per_atom": 76, "magnetic_order": "none"}, "notes_on_the_results": {"notes": ["The second strongest line, at 896 cm⁻¹, is 96% as strong as the strongest, so a small error could make them change places. No line or strength counts as a value, since the structure is unstable.", "The Born charges, as means over directions and each element's atoms, are 1.84 for In, 6.76 for Ta, 4.45 for P and −2.19 for O. A line's dipole needn't follow from the mean Born charges, since their principal values run from 1.53 to 2.22 for In and from −4.72 to −1.02 for O.", "An imaginary frequency means that in r²SCAN the crystal would distort along that vibration. Moving the atoms along the vibration at 50i cm⁻¹ would lower the space group to Cm."]}, "run_times": {"this_property": ["r²SCAN DFPT Γ-point phonons, permittivity and Born charges with their ground state (12 atoms, 96 k-points, further k-points of its own for the field's response): 29 s on 16 vCPUs (AMD EPYC)."]}}